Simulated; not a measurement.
{"formula": "HfFeGe2", "space_group": "Pbam", "property": "relaxed structure and formation energy", "method": {"name": "r²SCAN", "program": "dft", "known_error": "On magnetic metals in our tests, it missed measured formation enthalpies by 0.08 eV per atom and volumes by 2% on average. Its competing phases and elements may have used any of our builds. Put on one zero, their energies agreed within 0.13 meV per atom in nine of ten, but about one magnetic run in fifty ended in another state."}, "notes": ["A learned potential took the relaxation's first steps, and DFT finished it. No distortion of lower symmetry was looked for, except any that an order of spins or orbitals brings, so the crystal may be unstable against one.", "The values with spin–orbit coupling rest on a further run, with no atom moved and the spins started along c. All the others leave it out.", "The hull is built from a list of measured and predicted phases of these elements, in the same method. Most of those were relaxed by a learned potential and then loosely by DFT, which in a few left the potential's cell as it was.", "In our tests the cohesive energies of 22 transition metals missed by 0.4 eV per atom on average, and a compound carries its elements' errors in proportion.", "The states at the Fermi level are averaged over about 0.1 eV.", "A label such as Hf1 counts that element's sites, in the structure's order.", "The formation energy is relative to hcp Hf, ferromagnetic bcc Fe and diamond Ge.", "Our list of phases has no other structure of this formula, so none was compared.", "r²SCAN puts the magnetic metals Cr, Fe and Co too low in energy beside many of their compounds, so one that has been made can seem unstable, most of all where that element is among its competing phases. In our tests, the formation energies of CoSb, Co₂P, Zr₂Co, HfCo₂, FeGe, FeSi and Cr₃Si lay about 0.1 to 0.2 eV per atom above measured ones, but those of Pt's alloys with Cr or Fe (CrPt₃, FePt, FePt₃ and Fe₃Pt) lay about as far below.", "r²SCAN can give a metal moments that are too large, or that the real one lacks, and can choose the wrong order."], "structure": {"cell": {"a": 9.261, "b": 10.084, "c": 7.98}, "sites": [["Hf", "4g", 0.1684, 0.1821, 0], ["Hf", "8i", 0.1717, 0.4525, 0.2468], ["Fe", "4e", 0, 0, 0.2453], ["Fe", "8i", 0.0817, 0.7543, 0.2474], ["Ge", "4g", 0.0394, 0.6185, 0], ["Ge", "4g", 0.1319, 0.9009, 0], ["Ge", "4h", 0.0396, 0.6213, 0.5], ["Ge", "4h", 0.1256, 0.9041, 0.5], ["Ge", "8i", 0.1708, 0.1825, 0.3435]], "relaxed_in": "r²SCAN", "before_relaxation": {"source": "a calculated one from the Materials Project", "space_group": "Pbam", "cell": {"a": 9.114, "b": 10.152, "c": 7.919}, "sites": [["Hf", "4g", 0.1647, 0.179, 0], ["Hf", "8i", 0.1741, 0.451, 0.2438], ["Fe", "4e", 0, 0, 0.2451], ["Fe", "8i", 0.0919, 0.7463, 0.2494], ["Ge", "4g", 0.0405, 0.6202, 0], ["Ge", "4g", 0.1277, 0.8978, 0], ["Ge", "4h", 0.0475, 0.6212, 0.5], ["Ge", "4h", 0.1242, 0.9013, 0.5], ["Ge", "8i", 0.1585, 0.1808, 0.3434]]}}, "values": {"formation_energy_eV_per_atom": -0.401, "energy_above_hull_meV_per_atom": 17, "cohesive_energy_eV_per_atom": 5.1, "band_gap_eV": 0.0, "states_at_fermi_level_per_eV_per_atom": 0.42, "unenhanced_sommerfeld_coefficient_mJ_per_K2_per_mol_of_atoms": 1.0, "density_g_per_cm3": 10.15, "volume_Å3_per_atom": 15.53, "magnetic_order": "antiferromagnetic", "kind_of_order_is_decided_in_this_method": true, "net_moment_μB_per_formula_unit": 0.0, "formation_energy_with_spin_orbit_eV_per_atom": -0.4, "band_gap_with_spin_orbit_eV": 0.0, "states_at_fermi_level_with_spin_orbit_per_eV_per_atom": 0.42, "dimensions_of_bonding": 3, "is_polar": false, "nearest_neighbours_Å": {"Fe–Ge": 2.43, "Ge–Ge": 2.5, "Hf–Ge": 2.73}, "neighbours": {"Hf1": "7 Ge at 2.74 to 2.90 Å, 6 Fe (2 at 3.10, 2 at 3.11 and 2 at 3.13 Å) and 4 Hf (2 at 3.36 and 2 at 3.38 Å)", "Hf2": "8 Ge at 2.73 to 2.91 Å, 4 Fe at 3.03 to 3.16 Å and 3 Hf (1 at 3.32, 1 at 3.36 and 1 at 3.38 Å)", "Fe1": "6 Ge (2 at 2.51, 2 at 2.53 and 2 at 2.55 Å), 2 Fe at 2.59 Å and 4 Hf (2 at 3.08 and 2 at 3.10 Å) [distorted icosahedron]", "Fe2": "6 Ge at 2.43 to 2.55 Å, 1 Fe at 2.59 Å and 5 Hf at 3.03 to 3.16 Å [distorted icosahedron]", "Ge1": "2 Fe at 2.43 Å, 2 Ge at 2.50 and 2.97 Å and 6 Hf (2 at 2.78, 2 at 2.86 and 2 at 2.87 Å)", "Ge2": "4 Fe at 2.51 Å, 5 Hf at 2.73 to 2.90 Å and 1 Ge at 2.97 Å", "Ge3": "2 Fe at 2.45 Å, 6 Ge (1 at 2.55 and 5 at 2.96 to 3.04 Å) and 4 Hf at 2.91 Å", "Ge4": "4 Fe (2 at 2.53 and 2 at 2.55 Å), 2 Hf at 2.80 Å and 8 Ge at 2.96 to 3.18 Å", "Ge5": "1 Ge at 2.50 Å, 3 Fe (1 at 2.52, 1 at 2.54 and 1 at 2.55 Å) and 3 Hf (1 at 2.74, 1 at 2.83 and 1 at 2.85 Å)"}, "lowest_mixture_of_other_formulas": [{"formula": "HfFeGe", "space_group": "Pnma", "share_of_atoms": 0.75, "formation_energy_eV_per_atom": -0.557, "structure_is_from": "our own calculations"}, {"formula": "Ge", "share_of_atoms": 0.25}], "energy_above_that_mixture_meV_per_atom": 17}, "notes_on_the_results": {"notes": ["The relaxed crystal is itself among the listed phases, one from the Materials Project, and the Materials Project or the COD lists a sample in its space group."]}, "run_times": {"relaxation_and_ground_state": ["The learned potential PET-OMat, first guess at the structure, which DFT may not use (48 atoms): 12 s on 4 vCPUs (AMD EPYC).", "r²SCAN single point, 49 runs (48 atoms): from 62 s (72 k-points, light settings) to 26 min (72 k-points, spin-polarised, light settings) on 4 vCPUs, summing to 5.7 h.", "r²SCAN single point, 18 runs (spin-polarised): from 82 s (96 atoms, 36 k-points, light settings) to 3.5 min (48 atoms, 120 k-points) on 16 vCPUs, summing to 42 min.", "r²SCAN single point, 5 runs (spin-polarised, light settings): from 5 s (48 atoms, 54 k-points) to 8 s (96 atoms, 36 k-points) on one H100 GPU, summing to 31 s.", "r²SCAN relaxation, 4 runs (spin-polarised): from 3.6 min (48 atoms, 54 k-points, 5 steps) to 4.9 min (96 atoms, 36 k-points, 8 steps) on 16 vCPUs (AMD EPYC), summing to 17 min.", "r²SCAN single point with band energies (48 atoms, 120 k-points, bands at 93 k-points, spin-polarised): 16 s on one H100 GPU.", "r²SCAN single point with density of states (48 atoms, 36 k-points, 288-point k-mesh for the density of states, spin-polarised): 3.8 min on 16 vCPUs (AMD EPYC).", "r²SCAN+SOC single point with density of states (48 atoms, 36 k-points, 288-point k-mesh for the density of states): 14 min on 16 vCPUs (AMD EPYC).", "Together these used 43 vCPU-hours and 46 s of an H100."]}}